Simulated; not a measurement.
{"formula": "Ca6Sb2AsP", "space_group": "P2_1/c", "property": "point defect", "of": {"defect": "C on As's site"}, "method": {"name": "r²SCAN+rVV10 supercell at one k-point, searched from several starting structures in PBEsol, corrected for its size, and set against HSE06's band edges", "program": "VASP 6.6.1, with our DFT code for the band edges and the permittivity, and pydefect 0.10.1 for the correction", "known_error": "Twenty-four acceptors' levels were 0.26 eV from measured ones on average, and mostly too deep; formation energies were 0.5 eV off for Schottky and Frenkel pairs, nearly all in halides, and a like calculation of neutral oxygen vacancies was 0.8 eV off."}, "notes": ["Charges from +1 to −1 were calculated, in a supercell of 60 atoms whose images lie 10.8 Å apart. There, at one mean-value k-point, away from Γ, VASP relaxed nine defect structures with PBEsol, and then, with r²SCAN+rVV10, the best at each charge that the defect held. A relaxation stops, often at its first step in the second functional, once it is predicted to gain under 4 meV more in the first or 8 meV in the second, and that gain is counted. One that runs out of steps may have up to 50 meV left. The size correction (after Kumagai and Oba) uses a static permittivity of 16 to 28 by axis.", "Each charge's spin was chosen at a k-point that splits degenerate levels, and in PBEsol unless another came close there, so a higher one may be the true one. Only the nearest neighbours are listed, so longer bonds may be left out.", "The remaining notes are on the crystal's structure and ground state.", "The gap in r²SCAN+rVV10 is typically 20 to 30% too narrow, by our tests."], "values": {"host_band_gap_eV": 1.69, "stable_charges": [1, 0, -1], "transition_levels": [{"charges": "+1/0", "above_valence_band_eV": 0.18, "below_conduction_band_eV": 1.51}, {"charges": "0/-1", "above_valence_band_eV": 0.8, "below_conduction_band_eV": 0.89}], "formation_energy_with_fermi_level_at_valence_band_top_eV": {"+1": 2.42, "0": 2.61, "-1": 3.41}, "formation_energy_with_fermi_level_in_mid_gap_eV": 2.56, "growth_for_these_energies": {"favours_the_defect": "most", "chemical_potentials_from_elements_at_0_K_eV": {"C": -0.04, "As": -1.74}, "in_equilibrium_with": ["the phases into which the crystal would decompose, in its place", "solid Ca₃As₂ from our own calculations", "solid Ca₁₆Sb₁₁ from Alexandria", "solid Ca₅Sb₂As (structure by analogy)", "solid Ca₃SbP from Alexandria", "solid Ca₂C₆P from our own calculations"]}, "unpaired_electrons": {"+1": 2, "0": 1, "-1": 0}, "capture_of_a_carrier": {"charge_before": 0, "captures": "electron", "zero_phonon_line_eV": 0.89, "relaxation_energy_eV": 0.34, "mean_phonon_energy_meV": 25, "huang_rhys_factor": 13.6, "classical_barrier_to_nonradiative_capture_eV": 0.23, "emission_peak_if_radiative_eV": 0.56, "emission_width_at_300_K_eV": 0.32}}, "structure": {"cell": {"a": 7.446, "b": 7.862, "c": 12.933, "beta": 125.13}, "sites": [["Ca", "4e", 0.1357, 0.1926, 0.4413], ["Ca", "4e", 0.251, 0.6976, 0.4402], ["Ca", "4e", 0.3712, 0.0525, 0.2526], ["Sb", "4e", 0.2296, 0.0696, 0.7498], ["As", "2a", 0, 0, 0], ["P", "2d", 0.5, 0, 0.5]], "relaxed_in": "r²SCAN+rVV10", "starting_structure": "a calculated one from the Alexandria database"}, "ground_state": {"method": "r²SCAN+rVV10", "program": "our DFT code", "energy_above_hull_meV_per_atom": 13, "magnetic_order": "none"}, "notes_on_the_results": {"notes": ["Aligned by the mean electrostatic potential, HSE06's valence-band top lies 0.17 eV below r²SCAN+rVV10's, and its conduction-band bottom 0.10 eV above r²SCAN+rVV10's, whose gap is 1.43 eV with the supercell's settings. These values leave out spin–orbit coupling, which narrows the ground state's gap by 0.07 eV. Unless it is said below, a deep level stays put while those edges move, so its depth changes by that edge's shift.", "At a charge of −1, it has 6 Ca at 2.52 to 2.61 Å, where As had 6 Ca at 2.84 to 2.88 Å. At a charge of 0, with one unpaired electron and 72% of the atoms' spin on one C, it has 6 Ca at 2.55 to 2.71 Å, where As had 6 Ca at 2.84 to 2.88 Å. At a charge of +1, with two unpaired electrons and 73% of the atoms' spin on one C, it has 6 Ca at 2.65 to 2.76 Å, where As had 6 Ca at 2.84 to 2.88 Å.", "These energies put the crystal 13 meV per atom above its competing phases of other formulas, which is within the functional's error, so it is taken as level with them, which narrows the chemical potentials' range or fixes them.", "At a charge of 0 the defect can capture an electron from the conduction-band bottom, which frees 0.89 eV. The atoms then move, by 3.0 amu^½ Å in mass-weighted distance, and give 0.34 eV to phonons, so the emission peaks at 0.56 eV. Of that relaxation, 0.12 eV is the correction for the cell's size, mostly for the ions' polarisation beyond it. The motion and its forces are only those within the cell. By the forces that set off that motion, the phonons' mean energy is 25 meV, and so the Huang–Rhys factor is 14. That makes the band 0.22 eV wide at half its height in the cold, and 0.32 eV at 300 K. The two states' parabolas cross 0.23 eV up, which is the classical barrier to capture without light. Any error in HSE06's gap passes into these energies. Stiff modes rule the phonons' mean energy, so the Huang–Rhys factor is a lower bound. In our tests in GaN, this method's emission peaks were 0.15 to 0.9 eV too low."]}, "run_times": {"this_property": ["Our DFT code, r²SCAN single point (20 atoms, 18 k-points): 20 s on 4 vCPUs (AMD EPYC).", "Our DFT code, r²SCAN single point (20 atoms, 72 k-points): 15 s on 16 vCPUs (AMD EPYC).", "Our DFT code, r²SCAN single point with band energies (20 atoms, 18 k-points, bands at 53 k-points): 15 s on 16 vCPUs (AMD EPYC).", "Our DFT code, r²SCAN single point with band energies (20 atoms, 18 k-points, bands at 5 k-points): 20 s on 4 vCPUs (AMD EPYC).", "Our DFT code, HSE06 single point (20 atoms, 24 k-points): 3.8 min on 32 vCPUs (AMD EPYC).", "Our DFT code, r²SCAN single point with band energies (20 atoms, 36 k-points, bands at 4 k-points): 11 s on 16 vCPUs (AMD EPYC).", "Our DFT code, r²SCAN DFPT Γ-point phonons, permittivity and Born charges with their ground state (20 atoms, 36 k-points, further k-points of its own for the field's response): 3.1 min on 16 vCPUs (Intel Xeon).", "pydefect, finite-size charge corrections, 17 runs: 3 to 4 s each on 4 vCPUs (AMD EPYC), summing to 56 s.", "Its runs, timed or not, include those on the perfect crystal, and any on an element, but not those behind its hull of competing phases."]}}